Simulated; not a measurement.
{"property": "core-level binding energies and their shifts (XPS)", "surface": "fluorinated rutile SnO₂(110), with 4.7 terminal F and 4.7 bridging F per nm²", "species": "The face's own top atoms, with nothing added.", "structure_from": "r²SCAN+rVV10 in our DFT code relaxed it.", "series": ["Core levels of fluorinated crystalline oxides, changing the oxide", "Core levels of rutile SnO₂(110), changing how the surface is ended"], "slab": "The slab was cut from the bulk crystal, with 4 trilayers, of which the lowest 2 are held. Some of the top layer's O were each exchanged for two F, at places that were sought with the learned potential PET-MAD and ranked in r²SCAN+rVV10. Its back has the same ending, which is held too. Here its cell has 24 F, 48 Sn and 84 O in all, on 1.29 nm². Binding on this face changes with the number of layers. On the bare slab, split water is bound about 0.1 eV (6%) more weakly than with five or six.", "definition": "A binding energy is the energy that takes one electron out of that atom's core shell, with the other electrons relaxed and the nuclei held, as in the main line of an X-ray photoelectron spectrum (XPS). It counts from the clean face's vacuum level, with the substrate's own lines held where they are on the clean face, as spectra are aligned in practice. A measured spectrum counts from the sample's Fermi level, and so lies several eV lower, so it's the distances between the lines here, the substrate's included, that compare with one. A shift is this line less the other, so that a positive one is a higher binding energy. Its initial-state part is the change in the depth of the shell's Kohn–Sham level without a hole, and its final-state part is the rest, which is negative where the hole is better screened. Satellites, multiplets and vibrations are left out.", "method": "Plane-wave PAW DFT in VASP 6.6.1, in r²SCAN, HSE06 and PBEsol, all on that one structure, with a cutoff of 450 eV, real-space projectors, Gaussian smearing of 0.05 eV, the Γ point, and the Coulomb kernel cut off across the vacuum. The PAW files are F, Sn_d and O. Each energy is the difference of two self-consistent total energies, with and without the hole (ΔSCF). The hole is spherical and has no spin, and the rest of the core is frozen. The runs have no spin. The electron leaves the slab. Our own classical correction turns the thin slab, with a hole in every cell, into a thick solid with one hole. It treats the hole as a charge in a layered dielectric (after Komsa and Pasquarello, Phys. Rev. Lett. 110, 095505, 2013), whose permittivity is the slab's own answer to a field in r²SCAN. With a hole the bands' fillings are held, with few or no empty bands, so VASP's warnings of too few bands and of their order are expected. The energy is minimised until a step gains under 3 meV, or for at most 16 steps (twice, if those still gain over 30), in PBEsol from the ground state's orbitals, and then in each other functional from the last one's. That aims at the state which grows out of the ground state, though where the hole pulls an empty level down, electrons can drift into it. Charges are Bader's, from critic2, and count the hole's own. They're only a rough guide to a shift, since a hole makes its atom's basin swell, and the border between two atoms of one element moves easily. A bond here is a distance within about 0.4 Å of the sum of two covalent radii.", "scale": "The calculation gives only differences, so each functional is made to match one measured line of each element, which no shift depends on: F 1s at 694.31 eV in HF gas (as given by Beach, 1985); Sn 3d5/2 at 484.9 eV from the Fermi level in white tin (as given by the X-Ray Data Booklet), with HSE06 made to match r²SCAN on SnMe4 gas instead; O 1s at 539.9 eV in H2O gas (as given by Ozaki et al., 2016). ", "known_errors": "Our lab check was on OH, water and small molecules on oxides, half of them on TiO₂. r²SCAN missed 14 measured shifts between two lines of one element in one sample by 0.30 eV on average, or 11% of their mean size (HSE06 by 0.31 eV and PBEsol by 0.29 eV), and by 1.1 at most, and had the right sign in 14 of the 14 of 0.2 eV or more. It missed 4 distances between lines of unlike elements by 0.34 eV on average, or 0.16% (HSE06 by 0.26 eV and PBEsol by 0.53 eV), and by 0.5 at most. That met our own marks. It had no case like this one, with such a species on this sort of substrate, so these values' errors may be larger. The scale of Sn is set in a metallic crystal, and carries over to other materials less well. On such scales r²SCAN's binding energies of gases were off from measurements by -0.1 to +0.1 eV for Sn, -1.2 to -0.3 eV for Ti, -1.1 to -0.3 eV for Cr, +0.3 to +0.4 eV for Fe and +0.2 to +0.9 eV for Co (at most 0.3%), and no other element was tested. A distance between such a line and another element's has that error too, and shifts between like compounds should be surer. On the molecules by which we chose the PAW files, r²SCAN's shifts differed on average from those of all-electron PySCF, whose whole core relaxes, by 0.03 eV for F (3%; 8 molecules; 0.01 eV in the final-state part alone), 0.03 eV for Sn (1%; 5 molecules; 0.17 eV in the final-state part alone) and 0.03 eV for O (2%; 8 molecules; 0.05 eV in the final-state part alone). In tests on a few insulators and semiconductors, a line moved by 0.03 eV on average and 0.16 at most with the holes twice as far apart, at the same coverage (21 holes, in PBEsol); by 0.03 eV on average and 0.10 at most with a thicker slab (9 holes, in PBEsol); by 0.01 eV on average and 0.08 at most with a finer k-mesh (15 holes, in PBEsol); by 0.03 eV on average and 0.13 at most with a cutoff of 600 eV and exact projectors (9 holes, in r²SCAN). Between our thin slabs of one compound, the distance of the substrate's own lines from each other varies by up to about 0.4 eV (0.7 in SrTiO₃). A line also depends on its structure: bonds 0.02 Å shorter moved one molecule's Hf 4f by 0.22 eV.", "substrate": {"about": "Its own lines are of a hole on one atom near the clean slab's middle, which is only 7 Å under its outermost atoms, moved by their initial-state shifts to the mean of that element's atoms there.", "binding_energy_eV": {"Sn 3d5/2": {"r²SCAN": 494.68, "HSE06": 494.92, "PBEsol": 494.28}, "O 1s": {"r²SCAN": 538.65, "HSE06": 538.75, "PBEsol": 538.52}}, "electronic_permittivity_in_the_slab's_middle_in_r²SCAN": 3.9}, "lines": [{"line": "F 1s", "atom": "F1", "which_is": "F bonded to Sn", "atoms_like_it_with_itself": 6, "bond_lengths_ang": {"Sn": [1.9]}, "height_over_the_clean_face's_outermost_heavy_atom_ang": 0.0, "binding_energy_eV": {"r²SCAN": 691.03, "HSE06": 691.03, "PBEsol": 690.89}, "in_r²SCAN": {"bader_charge_without_and_with_the_hole_e": [-0.69, 0.04], "correction_for_the_hole's_images_already_included_eV": 2.96}}, {"line": "Sn 3d5/2", "atom": "Sn2", "which_is": "Sn bonded to F and 5 O", "atoms_like_it_with_itself": 6, "bond_lengths_ang": {"F": [1.9], "O": [2.09, 2.09, 2.09, 2.09, 2.09]}, "height_over_the_clean_face's_outermost_heavy_atom_ang": -1.9, "binding_energy_eV": {"r²SCAN": 494.58, "HSE06": 494.82, "PBEsol": 494.19}, "shifts": [{"from": "the substrate's own line", "eV": {"r²SCAN": -0.1, "HSE06": -0.1, "PBEsol": -0.09}, "initial-state_part_in_r²SCAN_eV": -0.41, "final-state_part_in_r²SCAN_eV": 0.31}], "in_r²SCAN": {"bader_charge_without_and_with_the_hole_e": [2.61, 2.95], "correction_for_the_hole's_images_already_included_eV": 2.76}}, {"line": "O 1s", "atom": "O3", "which_is": "O bonded to 3 Sn", "atoms_like_it_with_itself": 12, "bond_lengths_ang": {"Sn": [2.02, 2.09, 2.09]}, "height_over_the_clean_face's_outermost_heavy_atom_ang": -2.0, "binding_energy_eV": {"r²SCAN": 538.73, "HSE06": 538.82, "PBEsol": 538.6}, "shifts": [{"from": "the substrate's own line", "eV": {"r²SCAN": 0.08, "HSE06": 0.07, "PBEsol": 0.08}, "initial-state_part_in_r²SCAN_eV": -0.11, "final-state_part_in_r²SCAN_eV": 0.19}], "in_r²SCAN": {"bader_charge_without_and_with_the_hole_e": [-1.27, -0.78], "correction_for_the_hole's_images_already_included_eV": 2.75}}, {"line": "F 1s", "atom": "F4", "which_is": "F bonded to 2 Sn", "atoms_like_it_with_itself": 6, "bond_lengths_ang": {"Sn": [2.08, 2.08]}, "height_over_the_clean_face's_outermost_heavy_atom_ang": -0.8, "binding_energy_eV": {"r²SCAN": 693.46, "HSE06": 693.47, "PBEsol": 693.17}, "in_r²SCAN": {"bader_charge_without_and_with_the_hole_e": [-0.72, -0.01], "correction_for_the_hole's_images_already_included_eV": 2.84}}, {"line": "Sn 3d5/2", "atom": "Sn5", "which_is": "Sn bonded to 4 O and 2 F", "atoms_like_it_with_itself": 6, "bond_lengths_ang": {"O": [2.02, 2.02, 2.03, 2.03], "F": [2.08, 2.08]}, "height_over_the_clean_face's_outermost_heavy_atom_ang": -2.1, "binding_energy_eV": {"r²SCAN": 495.34, "HSE06": 495.59, "PBEsol": 494.88}, "shifts": [{"from": "the substrate's own line", "eV": {"r²SCAN": 0.66, "HSE06": 0.67, "PBEsol": 0.61}, "initial-state_part_in_r²SCAN_eV": 0.37, "final-state_part_in_r²SCAN_eV": 0.29}], "in_r²SCAN": {"bader_charge_without_and_with_the_hole_e": [2.63, 2.97], "correction_for_the_hole's_images_already_included_eV": 2.74}}, {"line": "O 1s", "atom": "O6", "which_is": "O bonded to 3 Sn", "atoms_like_it_with_itself": 6, "bond_lengths_ang": {"Sn": [2.03, 2.03, 2.06]}, "height_over_the_clean_face's_outermost_heavy_atom_ang": -3.3, "binding_energy_eV": {"r²SCAN": 538.97, "HSE06": 539.08, "PBEsol": 538.82}, "shifts": [{"from": "the substrate's own line", "eV": {"r²SCAN": 0.32, "HSE06": 0.33, "PBEsol": 0.3}, "initial-state_part_in_r²SCAN_eV": 0.15, "final-state_part_in_r²SCAN_eV": 0.17}], "in_r²SCAN": {"bader_charge_without_and_with_the_hole_e": [-1.29, -0.8], "correction_for_the_hole's_images_already_included_eV": 2.68}}], "agreement_of_the_functionals": {"shifts_whose_sign_they_agree_on": 2, "shifts_whose_sign_they_disagree_on": 0, "other_shifts_within_0.1_eV_of_zero_in_one_or_more": 2, "their_mean_span": "0.03 eV, or 10% of the shifts' mean size"}, "structure": {"about": "In Å, with z along the outward normal. The atoms with lines are numbered, and the slab's nearest atoms follow.", "cell_ang": [[11.709, 0.0, 0.0], [4.018, 10.997, 0.0], [0.0, 0.0, 25.0]], "atoms": ["F1 0.00 0.00 0.00", "Sn2 -2.62 -1.83 -1.90", "O3 -2.08 0.18 -2.01", "F4 -3.32 -6.41 -0.77", "Sn5 0.61 -3.66 -2.10", "O6 -0.70 -4.58 -3.35", "Sn 0.00 0.00 -1.90", "F -2.62 -1.83 0.00", "O -0.54 -2.01 -2.01", "O 1.76 -5.32 -2.01", "Sn -3.23 1.83 -2.10", "O 1.92 -2.75 -3.35", "Sn -2.01 -5.50 -2.10", "Sn -0.70 -4.58 -5.42", "Sn -4.63 -7.33 -2.10", "F -0.70 -4.58 -0.77", "F 1.92 -2.75 -0.77", "O -2.62 -1.83 -3.98", "O -3.16 -3.85 -2.01", "O -4.70 -1.65 -2.01", "O -3.32 -6.41 -3.35", "O -5.79 -5.68 -2.01", "O -0.86 -7.15 -2.01", "O -3.48 -8.98 -2.01", "F -4.54 0.92 -0.77", "F -5.94 -8.25 -0.77", "O 0.00 0.00 -3.98", "O -0.13 -2.60 -5.36", "O -2.76 -4.43 -5.36", "O 1.36 -4.73 -5.36"]}, "run_times": ["the ground state of a slab in VASP, in PBEsol and then r²SCAN and then HSE06, with its answer to a field (156 atoms): 8,207 s on 16 vCPUs (AMD EPYC).", "a core hole of a slab in VASP, in PBEsol and then r²SCAN and then HSE06, 8 runs (156 atoms): 2,912 to 4,681 s each on 16 vCPUs (AMD EPYC, Intel Xeon)."]}